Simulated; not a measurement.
{"material": "amorphous SiO₂/largely crystalline HfO₂ with an oxide layer of 50% Ca and 50% Zr", "family": "dipole layers between amorphous silica and largely crystalline hafnia", "design": {"dopant": "Zr", "codopant": "Ca", "share": 50}, "added_cations_1e14_per_cm2": {"Ca": 3.63, "Zr": 3.63}, "method": "Learned potentials made this structure. NEP89 quenched the two films, and PET-MAD relaxed them, and then, with every mass set to 25 u, melted the middle of the stack at 5000 K, held it at 3200 K for 4.5 ps, cooled it to 1400 K in 9 ps and then to 100 K, and relaxed it. r²SCAN at 500 eV (PAW, Γ point, dipole correction) then relaxed it for up to 12 steps, towards 0.12 eV/Å. Atoms tagged 0 stayed where the potentials put them, and those tagged 2 moved as one body. The undoped stacks' and crystalline oxides' values were calculated beforehand in the DFT code, with the same PAW files. A threshold shift is the vacuum step of a blank, which is the same stack with a layer of HfO₂, less this stack's.", "check_against_measurements": "This method missed its check: for six elements, differences between mean shifts were 0.32 V off, where 0.25 was allowed and predicting no change gives 0.44. That supports a large change's direction, and not its size. The other quantities are unchecked. No measured shift was compared for Ca. No measured shift was compared for Zr.", "limits": "There is no silicon channel, gate metal or fixed charge, and the layer was put at the interface by hand. The potentials have no explicit long-range electrostatics. PET-MAD's energies favour large dipoles more than r²SCAN's do, so it probably exaggerates differences between layers. The slab's free faces can set its gap. The melt's height is fixed by an assumed volume for each oxide, which the added thickness mostly repeats.", "note": "This is one small glass. Its step scatters from glass to glass by 0.6 to 1.2 V, depending on the layer, so only the mean of many is a prediction. A state's shares are as the DFT code divides it among the atoms, and another division would give other shares.", "zero_of_the_shifts": "The blank only adds HfO₂ to HfO₂, which should shift nothing, yet its vacuum step lies 0.26 ± 0.05 V from that of the stack with no layer, for an unknown cause. So the zero of these shifts is unsure by about that much, and those from the blank were mostly more negative than the measured ones.", "threshold_shift_of_all_cells_V": {"mean": -0.482, "standard_error": 0.075, "cells": 127, "mean_from_the_stack_with_no_layer": -0.213}, "r2SCAN": {"vacuum_step_hafnia_less_silica_eV": -0.694, "slab_gap_eV": 3.908, "highest_filled_state_shares": {"Si": 0.0, "O": 0.95, "Hf": 0.05, "Ca": 0.0, "Zr": 0.0}, "lowest_empty_state_shares": {"Si": 0.02, "O": 0.34, "Hf": 0.04, "Ca": 0.01, "Zr": 0.58}, "threshold_shift_V": -0.699, "largest_force_left_eV_per_angstrom": 0.093, "dopants": {"Ca": {"effective_coordination_number": 4.82, "oxygen_bond_angstrom": 2.356, "share_of_its_oxygens_on_Si": 0.4, "share_of_its_oxygens_on_Hf": 0.7}, "Zr": {"effective_coordination_number": 5.12, "oxygen_bond_angstrom": 2.07, "share_of_its_oxygens_on_Si": 0.25, "share_of_its_oxygens_on_Hf": 0.8}}, "Si_O_Si_bridges": 42, "oxygens_on_one_Si": 12, "O_O_bonds": 0}, "structure_from_the_learned_potentials": {"cell_angstrom": [10.5, 10.5, 29.0], "elements": "Si O O O O O O O O O Si Si O Si O O O O O Si O O Si Si Si O O Si O O O O O Si Si Si Si O O O Si O Si O O Si O Si O O O O O O O Si Si O O Si O Si Si O O Si O O O O O Si Hf Hf O Hf Hf O O O Hf O Hf O O O O O O O O O O O Hf Hf O O O O O O O O O O O Hf O O O Hf O Hf Hf O Hf O O Hf O Hf Hf O O Hf O O Hf O O Hf Hf O Hf O O O Hf O Hf O O Hf O Ca O O O Ca O Zr Ca O O O O O Zr O Ca O Zr Zr", "tags": "01001000000011111010000110011010001111010101011010101011001001100001111011121212221222222221112211222112122112121211121212221112211121211112122111111111111111111111", "positions_angstrom": [[1.001, 0.464, 6.295], [0.899, 9.279, 9.925], [0.733, 9.462, 5.669], [10.414, 1.648, 5.954], [2.485, 9.827, 12.008], [9.079, 9.995, 8.632], [3.467, 5.588, 7.508], [7.79, 6.24, 5.307], [2.524, 7.428, 5.682], [0.857, 7.606, 7.62], [3.625, 1.691, 6.759], [9.263, 5.832, 5.89], [6.082, 3.399, 15.995], [3.465, 1.181, 14.679], [1.971, 4.375, 17.965], [5.596, 1.636, 18.119], [8.091, 6.662, 11.325], [1.061, 4.887, 7.857], [1.769, 7.325, 11.637], [0.24, 6.236, 8.25], [2.949, 3.075, 7.246], [9.174, 3.035, 7.987], [0.988, 7.881, 6.018], [9.128, 5.669, 10.608], [3.775, 3.159, 10.724], [4.939, 6.402, 5.359], [7.831, 2.153, 5.929], [8.765, 1.527, 11.278], [10.33, 6.388, 9.789], [4.55, 7.909, 7.439], [4.923, 2.418, 9.807], [6.599, 3.22, 7.987], [0.977, 0.293, 7.901], [2.572, 4.368, 8.12], [5.914, 1.855, 16.49], [0.033, 10.438, 9.22], [9.604, 3.965, 13.057], [7.49, 9.001, 10.459], [10.41, 6.859, 5.297], [2.118, 0.309, 14.818], [3.802, 6.824, 6.474], [8.15, 4.796, 9.672], [9.294, 2.764, 6.363], [7.842, 2.31, 10.186], [5.089, 1.95, 6.091], [6.822, 7.61, 10.975], [2.816, 4.082, 9.709], [7.906, 3.385, 8.964], [9.221, 2.521, 12.456], [3.947, 0.714, 7.992], [4.253, 0.788, 13.253], [9.305, 6.053, 7.514], [10.071, 0.997, 10.409], [6.349, 5.993, 7.469], [10.002, 4.856, 11.698], [3.546, 0.486, 11.774], [7.565, 9.588, 8.963], [6.233, 4.165, 5.532], [8.608, 4.773, 13.96], [6.339, 5.727, 5.862], [6.504, 0.295, 8.737], [5.026, 0.86, 9.25], [1.301, 8.812, 11.432], [2.498, 0.951, 5.847], [7.126, 8.416, 7.944], [6.422, 2.822, 6.4], [9.533, 4.225, 5.638], [2.592, 5.396, 14.447], [5.812, 7.113, 9.801], [4.099, 4.105, 11.972], [4.613, 0.015, 10.607], [5.906, 7.376, 8.174], [2.3, 6.909, 15.688], [0.139, 5.54, 18.194], [4.578, 1.008, 15.908], [8.825, 7.073, 23.274], [3.572, 5.642, 18.414], [1.821, 8.327, 21.69], [3.612, 9.576, 19.989], [1.824, 0.352, 21.884], [3.574, 9.739, 22.173], [5.323, 8.327, 21.692], [5.326, 7.868, 16.27], [0.077, 5.923, 23.697], [3.573, 3.116, 23.644], [8.824, 5.6, 21.888], [0.074, 8.363, 23.646], [5.322, 3.076, 21.688], [7.07, 3.115, 23.644], [7.073, 8.365, 23.649], [3.575, 0.676, 23.698], [0.304, 1.78, 19.278], [3.564, 4.298, 20.078], [8.764, 9.011, 14.333], [3.574, 4.488, 22.173], [0.074, 9.738, 22.176], [6.225, 8.006, 12.423], [0.722, 7.885, 14.926], [0.074, 3.115, 23.642], [7.073, 0.676, 23.703], [1.824, 3.078, 21.688], [7.037, 9.232, 20.001], [0.232, 4.38, 19.896], [3.574, 5.925, 23.7], [5.03, 4.252, 18.088], [8.823, 8.327, 21.692], [5.326, 0.352, 21.884], [8.247, 9.859, 16.322], [7.269, 1.084, 16.155], [5.323, 5.602, 21.885], [0.589, 3.767, 13.69], [7.073, 9.738, 22.178], [1.92, 6.945, 17.801], [1.825, 7.072, 23.272], [5.217, 3.039, 19.63], [8.698, 4.928, 17.787], [1.896, 2.931, 19.498], [8.823, 0.351, 21.889], [4.984, 9.211, 17.798], [5.324, 1.823, 23.272], [0.454, 5.499, 16.134], [8.824, 1.823, 23.273], [5.323, 7.073, 23.274], [7.072, 5.926, 23.698], [3.602, 1.71, 19.863], [5.257, 8.25, 19.591], [9.064, 0.033, 18.164], [0.074, 0.676, 23.698], [1.825, 1.825, 23.271], [10.344, 7.266, 19.174], [0.174, 9.555, 20.091], [1.744, 8.339, 19.453], [7.072, 4.489, 22.173], [6.961, 3.965, 19.958], [0.075, 4.488, 22.172], [0.19, 2.559, 16.446], [3.694, 8.257, 15.265], [6.426, 9.241, 15.204], [8.925, 8.835, 19.303], [1.826, 5.603, 21.881], [1.384, 3.762, 15.482], [3.57, 8.366, 23.643], [8.823, 3.077, 21.689], [0.509, 9.658, 14.251], [4.11, 6.094, 16.508], [9.056, 6.571, 15.13], [6.711, 6.338, 15.766], [2.394, 1.788, 17.687], [3.111, 2.77, 14.791], [8.899, 2.956, 19.442], [1.916, 9.762, 17.984], [0.511, 0.867, 17.489], [4.673, 4.415, 14.27], [2.872, 1.879, 11.258], [0.06, 9.294, 12.384], [7.855, 0.481, 12.148], [10.084, 10.5, 15.817], [5.806, 6.736, 18.358], [7.154, 9.523, 13.312], [3.506, 7.099, 19.779], [1.949, 5.273, 12.17], [8.292, 8.189, 17.424], [6.734, 5.101, 17.294], [3.698, 0.384, 18.304]]}, "structure_after_r2SCAN": {"cell_angstrom": [10.5, 10.5, 29.0], "elements": "Si O O O O O O O O O Si Si O Si O O O O O Si O O Si Si Si O O Si O O O O O Si Si Si Si O O O Si O Si O O Si O Si O O O O O O O Si Si O O Si O Si Si O O Si O O O O O Si Hf Hf O Hf Hf O O O Hf O Hf O O O O O O O O O O O Hf Hf O O O O O O O O O O O Hf O O O Hf O Hf Hf O Hf O O Hf O Hf Hf O O Hf O O Hf O O Hf Hf O Hf O O O Hf O Hf O O Hf O Ca O O O Ca O Zr Ca O O O O O Zr O Ca O Zr Zr", "tags": "01001000000011111010000110011010001111010101011010101011001001100001111011121212221222222221112211222112122112121211121212221112211121211112122111111111111111111111", "positions_angstrom": [[1.001, 0.464, 6.295], [0.989, 9.284, 9.822], [0.733, 9.462, 5.669], [10.414, 1.648, 5.954], [2.337, 9.902, 12.081], [9.079, 9.995, 8.632], [3.467, 5.588, 7.508], [7.79, 6.24, 5.307], [2.524, 7.428, 5.682], [0.857, 7.606, 7.62], [3.625, 1.691, 6.759], [9.263, 5.832, 5.89], [6.382, 3.464, 15.647], [3.673, 1.285, 14.53], [2.32, 4.449, 17.565], [5.998, 1.71, 17.79], [8.105, 6.652, 11.306], [1.061, 4.887, 7.857], [2.078, 7.32, 11.359], [0.24, 6.236, 8.25], [2.949, 3.075, 7.246], [9.174, 3.035, 7.987], [0.988, 7.881, 6.018], [9.149, 5.662, 10.591], [3.827, 3.122, 10.679], [4.939, 6.402, 5.359], [7.831, 2.153, 5.929], [8.874, 1.567, 11.246], [10.324, 6.435, 9.778], [4.55, 7.909, 7.439], [4.972, 2.348, 9.803], [6.599, 3.22, 7.987], [0.977, 0.293, 7.901], [2.572, 4.368, 8.12], [6.248, 1.932, 16.161], [0.054, 10.429, 9.2], [9.811, 3.955, 13.02], [7.452, 8.97, 10.466], [10.41, 6.859, 5.297], [2.298, 0.476, 14.771], [3.802, 6.824, 6.474], [8.157, 4.808, 9.649], [9.294, 2.764, 6.363], [7.9, 2.33, 10.191], [5.089, 1.95, 6.091], [6.791, 7.543, 10.958], [2.847, 4.06, 9.692], [7.906, 3.385, 8.964], [9.372, 2.514, 12.437], [3.947, 0.714, 7.992], [4.335, 0.792, 13.093], [9.305, 6.053, 7.514], [10.164, 1.013, 10.372], [6.349, 5.993, 7.469], [10.072, 4.842, 11.621], [3.514, 0.466, 11.718], [7.565, 9.588, 8.963], [6.233, 4.165, 5.532], [8.879, 4.782, 13.968], [6.339, 5.727, 5.862], [6.504, 0.295, 8.737], [5.011, 0.806, 9.238], [1.372, 8.712, 11.281], [2.498, 0.951, 5.847], [7.126, 8.416, 7.944], [6.422, 2.822, 6.4], [9.533, 4.225, 5.638], [2.818, 5.485, 14.156], [5.786, 7.073, 9.781], [4.238, 4.092, 11.862], [4.496, -0.089, 10.523], [5.906, 7.376, 8.174], [2.589, 7.003, 15.399], [0.46, 5.619, 17.883], [4.873, 1.083, 15.664], [9.195, 7.123, 22.891], [3.933, 5.716, 18.07], [2.191, 8.378, 21.306], [3.978, 9.647, 19.615], [2.194, 0.403, 21.501], [3.944, 9.79, 21.79], [5.694, 8.378, 21.308], [5.609, 7.936, 15.936], [0.447, 5.974, 23.314], [3.944, 3.167, 23.262], [9.194, 5.651, 21.505], [0.444, 8.413, 23.263], [5.692, 3.127, 21.305], [7.44, 3.166, 23.261], [7.443, 8.416, 23.266], [3.945, 0.727, 23.315], [0.704, 1.783, 18.935], [3.912, 4.364, 19.695], [9.039, 8.972, 14.168], [3.944, 4.538, 21.79], [0.444, 9.788, 21.793], [6.213, 7.911, 12.404], [1.044, 8.089, 14.744], [0.445, 3.165, 23.259], [7.443, 0.726, 23.32], [2.194, 3.128, 21.305], [7.398, 9.302, 19.628], [0.586, 4.402, 19.52], [3.945, 5.976, 23.317], [5.378, 4.324, 17.725], [9.193, 8.378, 21.308], [5.696, 0.402, 21.501], [8.548, 9.945, 16.031], [7.583, 1.162, 15.789], [5.693, 5.652, 21.502], [0.846, 3.763, 13.517], [7.444, 9.788, 21.795], [2.277, 7.023, 17.495], [2.196, 7.123, 22.888], [5.586, 3.11, 19.257], [9.032, 5.086, 17.427], [2.252, 2.979, 19.113], [9.193, 0.402, 21.506], [5.343, 9.303, 17.443], [5.695, 1.873, 22.889], [0.777, 5.633, 15.839], [9.194, 1.874, 22.89], [5.693, 7.123, 22.891], [7.442, 5.977, 23.315], [3.96, 1.778, 19.473], [5.614, 8.33, 19.222], [9.424, 0.108, 17.823], [0.445, 0.726, 23.316], [2.195, 1.875, 22.888], [10.703, 7.325, 18.86], [0.547, 9.617, 19.717], [2.118, 8.423, 19.104], [7.442, 4.539, 21.79], [7.34, 4.019, 19.554], [0.445, 4.539, 21.789], [0.409, 2.739, 16.293], [3.965, 8.376, 14.989], [6.694, 9.338, 14.922], [9.293, 8.896, 18.962], [2.197, 5.653, 21.498], [1.688, 3.848, 15.322], [3.94, 8.417, 23.26], [9.193, 3.128, 21.306], [0.76, 9.766, 13.924], [4.416, 6.137, 16.124], [9.367, 6.692, 14.982], [7.0, 6.434, 15.425], [2.736, 1.886, 17.289], [3.404, 2.885, 14.59], [9.274, 2.943, 19.048], [2.275, 9.845, 17.632], [0.865, 0.932, 17.091], [4.922, 4.577, 14.075], [2.873, 1.873, 11.195], [0.068, 8.979, 12.2], [7.995, 0.482, 12.055], [10.315, 10.688, 15.423], [6.114, 6.808, 17.974], [7.443, 9.393, 13.08], [3.883, 7.171, 19.435], [2.112, 5.263, 12.005], [8.672, 8.239, 17.102], [7.076, 5.172, 16.926], [4.043, 0.462, 17.924]]}, "run_times": ["melt and quench of 2 cells with the learned potential PET-MAD, 64 runs (164 atoms): 1,963 to 5,732 s each on 4 vCPUs (AMD EPYC, Intel Xeon).", "r²SCAN relaxation, 127 runs (164 atoms): 104 to 916 s each on 16 vCPUs (AMD EPYC, Intel Xeon).", "HSE06 single point, 4 runs (164 atoms): 477 to 692 s each on 16 vCPUs (AMD EPYC, Intel Xeon)."]}